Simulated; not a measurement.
{"formula": "K2LiSrBr5", "space_group": "Cmc2_1", "property": "relaxed structure and formation energy", "method": {"name": "r²SCAN+rVV10", "program": "dft"}, "notes": ["The hull is built from a list of measured and predicted phases of these elements, in the same method. Most of those were relaxed by a learned potential and then loosely by DFT, which in a few left the potential's cell as it was.", "A label such as K1 counts that element's sites, in the structure's order.", "The formation energy is relative to bcc K, bcc Li, fcc Sr (ferromagnetic in r²SCAN+rVV10, unlike the real metal; the moments lower that metal by about 8 meV per Sr atom) and solid Br₂.", "Our list of phases has no other structure of this formula, so none was compared.", "The gap of a halide in r²SCAN+rVV10 is typically 25 to 35% too narrow, by our tests."], "structure": {"cell": {"a": 4.458, "b": 18.723, "c": 13.531}, "sites": [["K", "4a", 0, 0.104, 0], ["K", "4a", 0, 0.1236, 0.3528], ["Li", "4a", 0, 0.4566, 0.2533], ["Sr", "4a", 0, 0.2008, 0.658], ["Br", "4a", 0, 0.0392, 0.6652], ["Br", "4a", 0, 0.2894, 1.0059], ["Br", "4a", 0, 0.3155, 0.3108], ["Br", "4a", 0, 0.3591, 0.6749], ["Br", "4a", 0, 0.4927, 0.9182]], "relaxed_in": "r²SCAN+rVV10", "before_relaxation": {"source": "a calculated one from the Alexandria database", "space_group": "Cmc2_1", "cell": {"a": 4.514, "b": 19.253, "c": 14.368}, "sites": [["K", "4a", 0, 0.0961, 0], ["K", "4a", 0, 0.1233, 0.3342], ["Li", "4a", 0, 0.4457, 0.2421], ["Sr", "4a", 0, 0.2025, 0.6371], ["Br", "4a", 0, 0.0436, 0.6549], ["Br", "4a", 0, 0.2886, 0.9919], ["Br", "4a", 0, 0.3114, 0.282], ["Br", "4a", 0, 0.3576, 0.6611], ["Br", "4a", 0, 0.4965, 0.8961]]}}, "values": {"formation_energy_eV_per_atom": -2.063, "energy_above_hull_meV_per_atom": 20, "cohesive_energy_eV_per_atom": 3.49, "band_gap_eV": 4.96, "gap_is_direct": true, "least_direct_gap_eV": 4.96, "density_g_per_cm3": 3.37, "volume_Å3_per_atom": 31.37, "magnetic_order": "none", "dimensions_of_bonding": 3, "is_polar": true, "nearest_neighbours_Å": {"Li–Br": 2.43, "Sr–Br": 2.97, "K–Br": 3.24}, "neighbours": {"K1 and K2": "8 Br at 3.24 to 3.97 Å [more Br from 4.51 Å]", "Li": "4 Br (1 at 2.43, 2 at 2.53 and 1 at 2.75 Å) [LiBr₄, with angles of 97, 99, 115 and 124°]", "Sr": "6 Br at 2.97 to 3.06 Å [SrBr₆ octahedron, angles 83 to 95°]", "Br1": "2 Li at 2.53 Å (124° apart), 1 Sr at 3.03 Å and 2 K at 3.49 and 3.97 Å", "Br2": "2 Sr at 3.04 Å (94° apart) and 3 K (2 at 3.45 and 1 at 3.47 Å)", "Br3": "1 Li at 2.75 Å, 2 Sr at 3.06 Å and 3 K (1 at 3.64 and 2 at 3.71 Å)", "Br4": "1 Sr at 2.97 Å and 4 K (2 at 3.30 and 2 at 3.32 Å)", "Br5": "1 Li at 2.43 Å and 4 K (2 at 3.24 and 2 at 3.25 Å)"}, "shortest_distances_of_other_pairs_Å": {"Li–Sr": 3.91}, "lowest_mixture_of_other_formulas": [{"formula": "KSr2Br5", "space_group": "P2_1/c", "share_of_atoms": 0.444, "formation_energy_eV_per_atom": -2.334, "structure_is_from": "the Materials Project"}, {"formula": "KBr", "space_group": "Fm-3m", "share_of_atoms": 0.333, "formation_energy_eV_per_atom": -1.979, "structure_is_from": "the Materials Project"}, {"formula": "LiBr", "space_group": "Fm-3m", "share_of_atoms": 0.222, "formation_energy_eV_per_atom": -1.736, "structure_is_from": "the Materials Project"}], "energy_above_that_mixture_meV_per_atom": 20}, "notes_on_the_results": {"notes": ["DFT reaches this structure both by itself and after a learned potential has taken the relaxation's first steps. No distortion of lower symmetry was looked for, except any that an order of spins or orbitals brings, so the crystal may be unstable against one.", "Through its 4 Br, Li shares edges with 2 Sr, and corners with 2 Li (Li–Br–Li 124°). Through its 6 Br, Sr shares edges with 2 Li and 2 Sr. That count leaves out K.", "No moments survive from a start with parallel spins.", "The band gap is direct, at Γ."], "on_the_method": {"known_error": "On compounds with a large volume per atom in our tests, it missed measured formation enthalpies by 0.06 eV per atom and volumes by 1.7% on average. Its competing phases and elements may have used any of our builds. Put on one zero, their energies agreed within 0.13 meV per atom in nine of ten, but about one magnetic run in fifty ended in another state."}}, "run_times": {"relaxation_and_ground_state": ["The learned potential PET-MAD, first guess at the structure, which DFT may not use (18 atoms): 14 s on 4 vCPUs (AMD EPYC).", "r²SCAN+rVV10 single point, 2 runs (18 atoms, 20 k-points, spin-polarised): 60 to 62 s each on 4 vCPUs (Intel Xeon).", "r²SCAN+rVV10 single point (18 atoms, 80 k-points): 16 s on 16 vCPUs (Intel Xeon).", "r²SCAN+rVV10 relaxation, 3 runs (18 atoms): from 7 s (12 k-points, 2 steps) to 19 s (20 k-points, 6 steps) on 16 vCPUs (Intel Xeon), summing to 41 s.", "r²SCAN+rVV10 single point with band energies (18 atoms, 20 k-points, bands at 54 k-points): 15 s on 16 vCPUs (AMD EPYC).", "r²SCAN+rVV10 single point with band energies (18 atoms, 20 k-points, bands at 5 k-points): 33 s on 4 vCPUs (Intel Xeon).", "Together these used 30 vCPU-minutes."]}}